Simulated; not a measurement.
{"formula": "Rb", "space_group": "Im-3m", "property": "relaxed structure and ground state", "method": {"name": "r²SCAN", "program": "VASP 6.6.1", "in_general": "The crystal is relaxed with density functional theory in VASP, a plane-wave PAW code, using r²SCAN, a meta-GGA functional, with spin. DFT starts from a learned potential's guess (PET-MAD or PET-OMat) where that lies near the starting structure, and from the starting structure too where the guess goes far. A few collinear magnetic orders are tried wherever a moment survives, and the relaxation keeps the starting symmetry unless such an order lowers it. All this is at 0 K, for perfectly ordered crystals, without zero-point energy, spin–orbit coupling, a Hubbard U or long-range dispersion forces. VASP gives the energies, forces and stresses, and our own optimiser moves the atoms and the cell, with the stress corrected for the finite cutoff."}, "values": {"volume_Å3_per_atom": 94.83, "density_g_per_cm3": 1.5, "formation_energy_eV_per_atom": -0.002, "cohesive_energy_eV_per_atom": 0.75, "band_gap_eV": 0.0, "magnetic_order": "none"}, "structure": {"cell": {"a": 5.745}, "sites": [["Rb", "2a", 0, 0, 0]], "relaxed_in": "r²SCAN", "starting_structure": "a measured one from the Crystallography Open Database", "before_relaxation": {"space_group": "Im-3m", "cell": {"a": 5.609}, "sites": [["Rb", "2a", 0, 0, 0]]}}, "measured": ["Measured at 77 K: a = 5.609 Å (Kelly and Pearson, Canadian Journal of Physics, 1955; COD 9012877). The relaxed volume is 7.5% larger."], "notes_on_the_results": {"notes": ["Relaxed Rb: space group Im-3m, 1 atom in the primitive cell, 94.83 Å³ per atom, 1.50 g/cm³", "Neighbours: Rb has 8 Rb at 4.98 Å [cube].", "Formation energy: −0.002 eV per atom, from bcc Rb (space group Im-3m).", "Magnetism: no moments survive from a start with parallel spins. The first, coarse run had moments, which died in the relaxation.", "Band gap (r²SCAN): none, so it is a metal. The density of states at the Fermi level, averaged over about 0.1 eV, is 0.84 per eV per atom."]}, "run_times": {"this_calculation": ["VASP, r²SCAN single point (1 atom, 4×4×4 k-mesh, spin-polarised, light settings): 78 s on 4 vCPUs (Intel Xeon).", "The learned potential PET-OMat, finite-difference Hessian to precondition DFT's relaxation, 3 runs (1 atom): 9 to 11 s each on 4 vCPUs (Intel Xeon), summing to 30 s.", "VASP, r²SCAN relaxation, 3 runs (1 atom): from 96 s (11×11×11 k-mesh, 3 steps) to 5.3 min (8×8×8 k-mesh, spin-polarised, 2 steps) on 4 vCPUs (Intel Xeon), summing to 12 min.", "VASP, r²SCAN single point with band energies (1 atom, 8×8×8 k-mesh, bands at 68 k-points): 34 s on 4 vCPUs (Intel Xeon).", "Together these used 56 vCPU-minutes."]}}